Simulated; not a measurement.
{"film": "amorphous LaAlO₃", "guest": "Cu", "charge": "+1", "method": "Plane-wave PAW DFT in our DFT code, at Γ, in fixed periodic cells with one added atom of the guest. Many starts were proposed by a learned potential, and r²SCAN found every structure here, with a cutoff of 330 eV, coarse grids and a held total spin. Energies are single points at those structures, with a free spin and the program's search for lower electronic states, in r²SCAN, r²SCAN+rVV10 and PBEsol at 570 eV, and in HSE06 and DD-PBE0 at 510 eV. (The cutoffs are smooth, and the program's warnings quote their upper ends, 10% higher.) Another method may prefer another site, spin or path than r²SCAN's. DD-PBE0 is PBE0 with 1/ε∞ of exact exchange, here 0.29. A full shell with a wide gap was tested for a magnetic state only in r²SCAN. There is no spin–orbit coupling, and no thermal or zero-point term. A cell's highest filled and lowest empty Kohn–Sham levels are given where they lie at the guest, shifted for its images, which can put them outside the gap.", "cells": "The film is modelled by 6 periodic cells, with no surface, which were chosen from 8 for a low energy and a wide gap. First the learned potential PET-MAD-S 1.6 quenched them from the melt at a median rate of about 60 K/ps, with springs to keep hot anions from pairing. r²SCAN, in an earlier build of our DFT code, then aged each by keeping whichever of over 100 local disturbances lowered it, and r²SCAN+rVV10 relaxed it to zero stress. This record uses 2 of them.", "check_against_measurements": "This film and charge haven't been checked. In the method's main check, which it missed, singly charged ions' barriers in SiO₂ and As₂Se₃ were about a quarter too low. Six looser comparisons were from 56% too low to 31% too high, and four disputed or doubtful measurements were missed by factors of 2 to 9.", "known_errors": "Cells' barriers scatter by a median 21% of their mean. A missed chain leaves a barrier too high, and a missed site too low. Searched twice as hard from another seed, 11 barriers under 2.8 eV moved by a mean of 7% (37% at worst). Higher ones are usually too high: 11 moved by a mean of 12% (39% at worst), mostly downwards. The RPA, at r²SCAN's structures, differed from 113 full shells' barriers by a mean of 4%, and VASP's r²SCAN from 14 barriers by 1%. In cells four times as large, 9 barriers at charge +1 moved by a mean of 1.4%, and 3 other saddles weren't found again. Real films have rarer and deeper traps, and other defects, than a few small cells do.", "film_alone": {"atoms_in_a_cell": {"Al": 21, "La": 21, "O": 63}, "density_g_per_cm3": 4.99, "r²SCAN_permittivity_at_Γ_as_a_median_of_three_cells": {"static": 16.14, "optical": 3.48}, "gap_at_Γ_eV": {"r²SCAN": 4.15, "r²SCAN+rVV10": 4.06, "PBEsol": 3.61, "HSE06": 5.2, "DD-PBE0": 6.3}}, "definitions": "A cell's barrier is the highest top on the lowest chain of hops found that takes the guest from its lowest site to a site at least 10 Å away, and counts from the lowest site. The search, in r²SCAN, pulled the guest from the low sites in many directions, ran elastic bands between some of them, converged the saddles that mattered, and relaxed to both sides of each. The other methods were run only at the first site and r²SCAN's one or two highest tops, so they can miss their own highest. It's that atom's own barrier, with no field and no other defect. The charge is the whole cell's, and the barrier has no correction for its images. The film's strain energy is that of its atoms as they stand, with the guest taken away, over the untouched film. Its lasting change compares the last site with the first, each emptied and relaxed. Two of the film's atoms count as bonded up to 0.33 Å over their covalent radii's sum, unless both are Si, Ge, B or P and they share two or more N, O or C neighbours. A bond is listed as broken or made only if their distance also changes by over 0.5 Å, and a metal's contacts with metals, Si or Ge aren't listed.", "this_charge's_mean_energy_over_the_stablest_at_mid-gap_eV": {"r²SCAN": 0.0, "HSE06": 0.0}, "mean_barrier_eV": {"r²SCAN": 1.73, "r²SCAN+rVV10": 1.74, "PBEsol": 1.52, "HSE06": 1.76, "DD-PBE0": 1.79}, "methods_spread_percent_of_r²SCAN's": 16, "methods_agree_on_the_cells'_order": false, "rates": {"about": "log₁₀ of the rate a second of such a move, from each method's mean barrier, with an assumed prefactor of 10¹³ a second, no field, and the film and the charge unchanged. An error of 0.2 eV is 1.5 powers of ten at 400 °C.", "100 °C": {"r²SCAN": -10.4, "r²SCAN+rVV10": -10.5, "PBEsol": -7.5, "HSE06": -10.8, "DD-PBE0": -11.2, "r²SCAN's_slowest_and_fastest_cells": [-10.9, -9.9]}, "400 °C": {"r²SCAN": 0.0, "r²SCAN+rVV10": 0.0, "PBEsol": 1.6, "HSE06": -0.2, "DD-PBE0": -0.4, "r²SCAN's_slowest_and_fastest_cells": [-0.3, 0.3]}}, "by_cell": {"cell 1": {"search": "10 paths that a learned potential proposed, 365 pulls and 16 bands met 144 sites and 34 converged saddles, in 14,520 force calls, of which the last 3,672 gained little or nothing. It had gone on from a lower site that was found after it first ended.", "barrier_eV": {"r²SCAN": 1.77, "r²SCAN+rVV10": 1.77, "PBEsol": 1.48, "HSE06": 1.84, "DD-PBE0": 1.88, "RPA on r²SCAN's orbitals, at Γ only, with a screening cutoff of 400 eV": 2.0}, "r²SCAN": {"lowest_site": {"film's_bonds_changed": {"broken": {"Al–O": 1, "La–O": 8}, "made": {"La–O": 13}}, "neighbours_Å": "O 1.82, O 1.85", "guest's_Bader_charge_e": 0.59, "cell's_moment_μB": 0, "highest_filled_level": {"over_the_film's_valence_edge_eV": 0.66, "share_on_the_guest": 0.75}, "film's_strain_energy_eV": 1.32, "atoms_within_3.6_Å_of_the_guest_xyz": "O -0.47 -0.90 -1.51; O 0.35 0.42 1.77; Al 1.87 -0.48 1.90; O 2.26 -1.48 0.53; Al -1.37 -2.33 -1.01; O -2.82 0.83 -0.41; La -1.96 -0.50 2.24; O -2.19 -2.34 0.58; O -0.86 3.01 1.10; O -0.91 1.98 -2.56; O 3.02 0.83 1.71"}, "highest_top": {"distance_from_the_lowest_site_Å": 1.9, "film's_bonds_changed_since_then": {"broken": {"Al–O": 1, "La–O": 11}, "made": {"Al–O": 1, "La–O": 7}}, "neighbours_Å": "O 1.78, O 1.80, La 2.80", "guest's_Bader_charge_e": 0.57, "cell's_moment_μB": 0, "highest_filled_level": {"over_the_film's_valence_edge_eV": 0.17, "share_on_the_guest": 0.44}, "film's_strain_energy_eV": 2.51, "atoms_within_3.6_Å_of_the_guest_xyz": "O 0.45 -1.71 0.24; O -0.50 1.60 -0.66; O 0.69 1.65 2.02; O -1.50 -0.44 2.33; La -1.10 -0.86 -2.43; Al 2.16 -1.86 0.50; La 1.83 2.26 0.05; O 2.91 -0.26 0.40; La -1.73 2.00 1.46; O -2.71 -1.08 -0.88; La -1.60 -2.44 1.16; La 0.82 -0.40 3.31"}, "hops": [{"top_eV": 1.77, "neighbours_at_the_top_Å": "O 1.78, O 1.80, La 2.80", "next_site_eV": 0.84, "neighbours_there_Å": "O 1.93, O 1.98, O 2.11, O 2.14, La 2.79, La 2.80", "guest_moves_Å": 2.8, "film's_largest_move_Å": 2.7, "lesser_sites_passed": 2}, {"top_eV": 1.39, "neighbours_at_the_top_Å": "O 1.86, O 1.89, La 2.65, La 2.68", "next_site_eV": 0.46, "neighbours_there_Å": "O 1.87, O 1.91, O 2.07, La 2.70", "guest_moves_Å": 5.6, "film's_largest_move_Å": 0.5, "lesser_sites_passed": 4}, {"top_eV": 1.29, "top_is": "the highest point of a pull or a band, as no saddle converged", "neighbours_at_the_top_Å": "O 1.78, O 1.89, O 2.52, La 2.73", "next_site_eV": 0.89, "neighbours_there_Å": "O 1.80, O 1.91, O 2.34, La 2.95", "guest_moves_Å": 2.8, "film's_largest_move_Å": 0.5}, {"top_eV": 1.75, "neighbours_at_the_top_Å": "O 1.95, O 2.02, O 2.31, O 2.32, La 2.53", "next_site_eV": 0.27, "neighbours_there_Å": "O 1.93, O 1.97, O 2.11, La 2.91", "guest_moves_Å": 3.5, "film's_largest_move_Å": 0.7}, {"top_eV": 1.37, "neighbours_at_the_top_Å": "O 1.92, O 2.14, O 2.41, O 2.46, Al 2.53, Al 2.74, La 2.84", "next_site_eV": 1.12, "neighbours_there_Å": "O 1.85, O 1.89, O 2.45, O 2.57, La 2.90", "guest_moves_Å": 2.8, "film's_largest_move_Å": 0.7, "lesser_sites_passed": 1}], "film's_bonds_changed_at_the_end": {"broken": {"La–O": 14}, "made": {"Al–O": 1, "La–O": 8}}, "lasting_change_in_the_film_eV": -0.44}}, "cell 2": {"search": "223 pulls and 12 bands met 85 sites and 27 converged saddles, in 8,823 force calls, of which the last 3,991 gained little or nothing.", "barrier_eV": {"r²SCAN": 1.69, "r²SCAN+rVV10": 1.72, "PBEsol": 1.56, "HSE06": 1.68, "DD-PBE0": 1.69}, "r²SCAN": {"lowest_site": {"film's_bonds_changed": {"broken": {"La–O": 1}, "made": {"La–O": 1}}, "neighbours_Å": "O 1.79, O 1.82", "guest's_Bader_charge_e": 0.52, "cell's_moment_μB": 0, "highest_filled_level": {"over_the_film's_valence_edge_eV": -0.01, "share_on_the_guest": 0.65}, "film's_strain_energy_eV": 0.89, "atoms_within_3.6_Å_of_the_guest_xyz": "O -1.40 -0.64 -0.92; O 1.62 0.70 0.46; Al 2.30 -0.80 1.18; Al -0.63 -1.26 -2.40; O 1.18 -1.63 2.27; O -2.80 1.02 0.83; O -0.53 1.75 2.50; La 2.15 1.05 -1.99; Al -2.00 0.86 2.36; La 0.47 3.08 0.93; La -2.44 1.69 -1.37; O 2.54 -2.08 0.00; O -0.33 1.69 -2.86; O 0.89 -0.78 -3.17; O -0.10 -2.89 -1.92"}, "highest_top": {"distance_from_the_lowest_site_Å": 8.1, "film's_bonds_changed_since_then": {"broken": {"La–O": 2}, "made": {"La–O": 3}}, "neighbours_Å": "O 1.80, O 1.94, O 2.35, La 2.74, La 2.77", "guest's_Bader_charge_e": 0.6, "cell's_moment_μB": 0, "highest_filled_level": {"over_the_film's_valence_edge_eV": 0.85, "share_on_the_guest": 0.64}, "film's_strain_energy_eV": 1.83, "atoms_within_3.6_Å_of_the_guest_xyz": "O 1.40 -0.67 -0.92; O -1.86 0.17 -0.53; O -0.54 1.60 1.64; O -0.46 -2.60 0.43; La -0.89 2.48 -0.74; La -2.11 -0.33 1.77; La -0.03 -2.37 -1.90; La 3.05 -0.75 0.66; Al 0.30 -2.64 1.99; O 1.82 -1.85 2.23; O -0.68 -1.59 3.05; O 2.41 1.18 2.36; La 1.95 0.42 -2.98"}, "hops": [{"top_eV": 0.87, "neighbours_at_the_top_Å": "O 1.94, O 2.14, O 2.17, O 2.49, La 2.98", "next_site_eV": 0.42, "neighbours_there_Å": "O 1.83, O 1.83, O 2.52", "guest_moves_Å": 1.7, "film's_largest_move_Å": 1.2, "lesser_sites_passed": 2}, {"top_eV": 1.29, "neighbours_at_the_top_Å": "O 1.80, O 1.92, O 2.12, La 2.99", "next_site_eV": 0.94, "neighbours_there_Å": "O 1.79, O 1.89, O 2.09, La 2.71", "guest_moves_Å": 2.8, "film's_largest_move_Å": 1.1, "lesser_sites_passed": 2}, {"top_eV": 1.43, "neighbours_at_the_top_Å": "O 1.86, O 2.00, O 2.18, O 2.48, La 2.82", "next_site_eV": 0.9, "neighbours_there_Å": "O 1.81, O 1.86, O 2.47, La 2.91", "guest_moves_Å": 2.4, "film's_largest_move_Å": 1.4}, {"top_eV": 1.43, "neighbours_at_the_top_Å": "O 1.93, O 2.13, O 2.24, O 2.31, La 2.70, La 2.79", "next_site_eV": 0.11, "neighbours_there_Å": "O 1.86, O 1.86, O 2.19", "guest_moves_Å": 2.2, "film's_largest_move_Å": 0.6}, {"top_eV": 1.69, "neighbours_at_the_top_Å": "O 1.80, O 1.94, O 2.35, La 2.74, La 2.77", "next_site_eV": 0.79, "neighbours_there_Å": "O 1.76, O 1.78", "guest_moves_Å": 3.9, "film's_largest_move_Å": 1.4, "lesser_sites_passed": 1}, {"top_eV": 1.69, "neighbours_at_the_top_Å": "O 1.87, O 1.88, O 2.50, Al 2.67, La 2.73, La 2.77", "next_site_eV": 1.45, "neighbours_there_Å": "O 1.89, O 1.97, O 1.98", "guest_moves_Å": 2.8, "film's_largest_move_Å": 1.1, "lesser_sites_passed": 1}], "film's_bonds_changed_at_the_end": {"broken": {"La–O": 5}, "made": {"La–O": 2}}, "lasting_change_in_the_film_eV": 0.0}}}, "run_times": ["further relaxations at one charge, in r²SCAN at the searches' cutoff, in our DFT code, 2 runs (106 atoms): 78 to 91 s each on one H200.", "a stretch of the search for hops, in r²SCAN at the searches' cutoff, in our DFT code, 3 runs (106 atoms): 389 to 1,022 s each on one H200.", "searches for saddles and their ends with a learned potential, and not DFT, 4 runs (106 atoms): 212 to 325 s each on one shared H100.", "saddles from proposed paths, in r²SCAN at the searches' cutoff, in our DFT code (106 atoms): 118 s on one H200.", "relaxations of the film with the guest taken out, in r²SCAN at the searches' cutoff, in our DFT code, 3 runs (105 atoms): 171 to 405 s each on 4 vCPUs (AMD EPYC, AMD EPYC 9755).", "single points in r²SCAN, with the search for lower states, in our DFT code, 8 runs (105 to 106 atoms): 80 to 859 s each on 8 vCPUs (AMD EPYC, AMD EPYC 9755).", "a stretch of the search for hops, in r²SCAN at the searches' cutoff, in our DFT code, 2 runs (106 atoms): 420 to 438 s each on one H100.", "saddles from proposed paths, in r²SCAN at the searches' cutoff, in our DFT code (106 atoms): 81 s on one H100.", "single points in r²SCAN, then r²SCAN+rVV10, then PBEsol, with the search for lower states, in our DFT code, 6 runs (106 atoms): 144 to 226 s each on 8 vCPUs (AMD EPYC, AMD EPYC 9755).", "single points in HSE06, then DD-PBE0, with the search for lower states, in our DFT code, 3 runs (106 atoms): 16 to 33 s each on one H100.", "single point with r²SCAN, then the RPA, in our DFT code, 3 runs (106 atoms): 47 to 53 s each on one H100.", "bands that could complete a lower chain, in r²SCAN at the searches' cutoff, in our DFT code (106 atoms): 38 s on one H100.", "single points in HSE06, then DD-PBE0, with the search for lower states, in our DFT code, 3 runs (106 atoms): 22 to 23 s each on one H200."]}